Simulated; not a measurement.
{"formula": "Sr3Mn2IrO9", "space_group": "P-3m1", "property": "Bader charges", "method": {"name": "r²SCAN+U (U = 1.7 eV on Mn), with Bader's analysis of the density", "program": "our DFT code", "known_error": "In our tests on over 100 crystals, our DFT code's and VASP's mean charges of an element differed by 0.01 e in the median, and by about 0.3 e at most, in perchlorates, where our DFT code's match a calculation with all the electrons."}, "notes": ["Sites are numbered by element in the order of the structure's list, and are given only where an element's atoms differ by 0.05 e or more.", "A Bader charge is not an oxidation state: in a salt it's usually smaller, and in an alloy it also counts how the atoms share the space.", "Our own script averages the atoms' charges, and gives any maximum of the density on a bond between two like atoms of a non-metal or metalloid to those atoms.", "Electrons between the atoms, as in an electride, count as an atom's unless the density has a maximum there.", "The values leave out spin–orbit coupling.", "The remaining notes are on the crystal's structure and ground state.", "The magnetic orders were compared without spin–orbit coupling, which is strong on Ir, and can change which is lowest.", "r²SCAN+U can choose the wrong magnetic order, or give one to a crystal that really has none."], "caution": "The crystal's structure or ground state is in some doubt; see the notes after the results.", "structure": {"cell": {"a": 5.53, "c": 6.795}, "sites": [["Sr", "1a", 0, 0, 0], ["Sr", "2d", "1/3", "2/3", 0.3253], ["Mn", "2d", "1/3", "2/3", 0.8424], ["Ir", "1b", 0, 0, 0.5], ["O", "3e", 0.5, 0, 0], ["O", "6i", 0.165, 0.835, 0.6631]], "relaxed_in": "r²SCAN+U (U = 1.7 eV on Mn)", "starting_structure": "a calculated one from the Alexandria database"}, "values": {"mean_charges_e": {"Sr": 1.64, "Mn": 1.86, "Ir": 2.18, "O": -1.2}, "charges_of_unlike_sites_e": {"O1": -1.26, "O2": -1.17}, "mean_basin_volumes_Å3": {"Sr": 15.6, "Mn": 7.2, "Ir": 10.3, "O": 12.0}}, "ground_state": {"method": "r²SCAN+U", "program": "our DFT code", "energy_above_hull_meV_per_atom": 27, "magnetic_order": "ferrimagnetic", "kind_of_order_is_decided_in_this_method": false}, "notes_on_the_results": {"notes": ["The remaining notes are on the crystal's structure and ground state.", "The Mn and Ir ions lie on a symmetry axis and, by a rough count from the net moment, may have their d level partly filled, and only parallel spins, which gained nothing by it, were started from a Jahn–Teller distortion that alternates from ion to ion. So r²SCAN+U could have missed a gap that needs such a distortion, or an order of the orbitals or charges.", "The crystal comes out as a metal with its U, which suits insulators: a U favours moments, and an order of charges or orbitals that would open a gap can be missed."]}, "run_times": {"this_property": ["Our DFT code, r²SCAN+U single point with Bader charges (15 atoms, 486 k-points, spin-polarised): 27 s on 16 vCPUs (AMD EPYC)."]}}